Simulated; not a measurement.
{"formula": "NiPd2Pt", "space_group": "P4mm", "property": "electric field gradients and quadrupole couplings", "method": {"name": "r²SCAN", "program": "our DFT code", "known_error": "These runs use our DFT code's usual PAW data, as the ground state did."}, "notes": ["The gradients are for atoms at rest. Vzz is the tensor's principal value of largest size. A coupling is the size of eQVzz/h, for the isotope's tabulated quadrupole moment Q (Stone, IAEA, INDC(NDS)-0833, 2021). A site's number counts its element's sites in the structure's order.", "Spin–orbit coupling is left out, which can move the gradients at and beside Pt. In our tests it moved some heavy elements' by next to nothing, and Bi's in Bi₂Se₃ by over half.", "We haven't compared a gradient at Pt with measurement, so the known error doesn't cover it.", "The gradients are those of the magnetic state, whose order, uneven filling of the orbitals or slight distortion can give a site a gradient or an asymmetry that the structure's symmetry forbids. Where it makes a site's atoms differ, the largest is given. An NQR line leaves out the hyperfine field of that order, which would split it.", "The remaining notes are on the crystal's structure and ground state.", "r²SCAN can give a metal moments that are too large, or that the real one lacks, and can choose the wrong order."], "caution": "Some of these results are doubtful; see the notes after them.", "values": {"sites": {"Ni": {"Vzz_1e21_V_per_m2": 1.98, "asymmetry": 0.0, "isotope": "61Ni", "quadrupole_coupling_size_MHz": 7.75, "highest_NQR_line_MHz": 3.88}, "Pd1": {"Vzz_1e21_V_per_m2": -0.57, "asymmetry": 0.0, "isotope": "105Pd", "quadrupole_coupling_size_MHz": 9.1, "highest_NQR_line_MHz": 2.73}, "Pd2": {"Vzz_1e21_V_per_m2": 0.48, "asymmetry": 0.0, "isotope": "105Pd", "quadrupole_coupling_size_MHz": 7.6, "highest_NQR_line_MHz": 2.28}, "Pt": {"Vzz_1e21_V_per_m2": 1.26, "asymmetry": 0.0, "Vzz_axis": "along c"}}}, "structure": {"cell": {"a": 2.743, "c": 7.466}, "sites": [["Ni", "1a", 0, 0, 0], ["Pd", "1a", 0, 0, 0.4996], ["Pd", "1b", 0.5, 0.5, 0.7702], ["Pt", "1b", 0.5, 0.5, 0.2275]], "relaxed_in": "r²SCAN", "starting_structure": "a guess, made by putting other elements into another crystal's structure, and relaxing or resizing it with learned potentials"}, "ground_state": {"method": "r²SCAN", "program": "our DFT code", "energy_above_hull_meV_per_atom": 0, "magnetic_order": "ferromagnetic"}, "notes_on_the_results": {"notes": ["By Löwdin's projections in our DFT code, Pt's d orbitals hold 9.00 electrons, and dxy + dx²−y² − (dxz + dyz)/2 − dz² is −0.07, with z along the axis of Vzz. These counts move charge from anions to cations, so they compare only between sites with like neighbours, and to about 0.03 electron. A positive imbalance makes Vzz more positive, but uneven p orbitals, which aren't counted, often outweigh it.", "The gradient at Pd1, Pd2 and Pt is what is left of large parts that cancel. In our repeats of gradients over 0.3 × 10²¹ V/m² that passed our other checks, our DFT code's and VASP's sizes differed by over a quarter at 3 of 36 sites of Pd.", "The gradient at Ni is less sure than the known error says. In our repeats of gradients over 0.3 × 10²¹ V/m² that passed our other checks, our DFT code's and VASP's sizes differed by over a quarter at 17 of 48 sites of Ni, against 4% of the sites of most other elements.", "At Ni, Pd1 and Pd2, a coarser mesh of k-points may change the gradient by up to a quarter, or by 0.04 × 10²¹ V/m² where it is small."]}, "run_times": {"this_property": ["Our DFT code, r²SCAN single point with electric field gradients (4 atoms, 17,640 k-points, spin-polarised): 94 s on 16 vCPUs (Intel Xeon).", "Our DFT code, r²SCAN single point with electric field gradients on a coarser k-mesh as a check (4 atoms, 7,056 k-points, spin-polarised): 4.2 min on 4 vCPUs (Intel Xeon).", "Our DFT code, r²SCAN single point (4 atoms, 3,888 k-points, spin-polarised): 2.6 min on 4 vCPUs (AMD EPYC).", "Together these used 52 vCPU-minutes."]}}